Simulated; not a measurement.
{"formula": "LaY2Se4", "space_group": "Cmcm", "property": "Bader charges", "method": {"name": "r²SCAN+rVV10, with Bader's analysis of the density", "program": "our DFT code", "known_error": "In our tests on over 100 crystals, our DFT code's and VASP's mean charges of an element differed by 0.01 e in the median, and by about 0.3 e at most, in perchlorates, where our DFT code's match a calculation with all the electrons."}, "notes": ["Sites are numbered by element in the order of the structure's list, and are given only where an element's atoms differ by 0.05 e or more.", "A Bader charge is not an oxidation state: in a salt it's usually smaller, and in an alloy it also counts how the atoms share the space.", "Our own script averages the atoms' charges, and gives any maximum of the density on a bond between two like atoms of a non-metal or metalloid to those atoms.", "Electrons between the atoms, as in an electride, count as an atom's unless the density has a maximum there."], "values": {"mean_charges_e": {"La": 1.77, "Y": 1.87, "Se": -1.38}, "charges_of_unlike_sites_e": {"Se1": -1.44, "Se2": -1.3, "Se3": -1.38}, "mean_basin_volumes_Å3": {"La": 22.7, "Y": 15.4, "Se": 33.6}}, "structure": {"cell": {"a": 4.065, "b": 13.415, "c": 13.788}, "sites": [["La", "4c", 0, 0.1202, 0.25], ["Y", "8f", 0, 0.3687, 0.066], ["Se", "4a", 0, 0, 0], ["Se", "4c", 0, 0.4558, 0.25], ["Se", "8f", 0, 0.2726, 0.6198]], "relaxed_in": "r²SCAN+rVV10", "starting_structure": "a calculated one from the Alexandria database"}, "ground_state": {"method": "r²SCAN+rVV10", "program": "our DFT code", "energy_above_hull_meV_per_atom": 1, "magnetic_order": "none"}, "run_times": {"this_property": ["Our DFT code, r²SCAN+rVV10 single point with Bader charges (14 atoms, 240 k-points): 25 s on 16 vCPUs (AMD EPYC)."]}}